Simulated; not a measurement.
{"formula": "K2Na4BiSb", "space_group": "P-6m2", "property": "spin–orbit splittings at the band edges", "method": {"name": "r²SCAN with spin–orbit coupling", "program": "dft", "known_error": "In our tests on 11 semiconductors with no atom heavier than tellurium, r²SCAN's split-off energies were typically 5% under the measured ones (in Carrier and Wei, arXiv:cond-mat/0403409), while its gaps are usually too narrow, and its spin splittings have had only one test against measurement (Sakano et al., arXiv:1205.3005)."}, "notes": ["The bands, and so the gap, were made self-consistent with spin–orbit coupling, with no atom moved.", "The remaining notes are on the crystal's structure and ground state.", "The ground state's two gaps alone don't show whether spin–orbit coupling has inverted the bands.", "Without spin–orbit coupling, the gap in r²SCAN+rVV10 of a compound of Pb, Bi or Po can be far wider than the real one, as it is in PbTe and Bi₂Te₃.", "With spin–orbit coupling a gap in r²SCAN+rVV10 is usually too narrow, unless the bands are inverted, so it needn't be nearer the real one than the gap without."], "caution": "Some of these results are doubtful; see the notes after them.", "values": {"r²SCAN_gap_without_the_coupling_eV": 0.44, "r²SCAN_gap_with_the_coupling_eV": 0.16, "valence_top_at": "Γ", "conduction_bottom_at": "Γ", "valence_spin_splitting_meV": 0, "conduction_spin_splitting_meV": 0, "conduction_spin_splitting_coefficient_α_eV_Å": "under 0.05"}, "structure": {"cell": {"a": 5.826, "c": 9.452}, "sites": [["K", "1a", 0, 0, 0], ["K", "1b", 0, 0, 0.5], ["Na", "2h", "1/3", "2/3", 0.3307], ["Na", "2i", "2/3", "1/3", 0.1735], ["Bi", "1c", "1/3", "2/3", 0], ["Sb", "1f", "2/3", "1/3", 0.5]], "relaxed_in": "r²SCAN+rVV10", "starting_structure": "a calculated one from the Open Quantum Materials Database"}, "ground_state": {"method": "r²SCAN+rVV10", "program": "dft", "energy_above_hull_meV_per_atom": 98, "magnetic_order": "none"}, "notes_on_the_results": {"notes": ["In so narrow a gap the coupling may have inverted the bands, which this calculation doesn't check.", "Without the coupling, neither edge is a threefold level that lies clear of the other bands, so no split-off energy is given.", "Spins at the valence edge: the band's two branches lie within 1 meV of each other. At Γ the level is fourfold, or nearly, so no one linear coefficient describes it. In the directions that were tried, a step of 0.004 Å⁻¹ parts the two levels nearest the gap as an α of up to 0.06 eV Å would, which doesn't count.", "Spins at the conduction edge: the band's two branches lie within 1 meV of each other. Near Γ they have no splitting that is linear in k, or one with a coefficient under 0.05 eV Å."]}, "run_times": {"this_property": ["r²SCAN single point, 2 runs (8 atoms): 11 s (48 k-points) and 17 s (196 k-points) on 4 vCPUs (Intel Xeon).", "r²SCAN single point with band energies, 3 runs (8 atoms, 108 k-points): from 15 s (bands at 14 k-points) to 43 s (bands at 61 k-points) on 4 vCPUs (Intel Xeon), summing to 85 s.", "r²SCAN+SOC single point with band energies (8 atoms, 75 k-points, with a search for the band edges over many further k-points): 30 s on 16 vCPUs (Intel Xeon).", "Together these used 16 vCPU-minutes."]}}